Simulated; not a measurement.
{"formula": "ErAu", "space_group": "Pm-3m", "property": "relaxed structure and ground state", "method": {"name": "r²SCAN", "program": "VASP 6.6.1", "in_general": "The crystal is relaxed with density functional theory in VASP, a plane-wave PAW code, using r²SCAN, a meta-GGA functional, with spin. DFT starts from a learned potential's guess (PET-MAD or PET-OMat) where that lies near the starting structure, and from the starting structure too where the guess goes far. A few collinear magnetic orders are tried wherever a moment survives, and the relaxation keeps the starting symmetry unless such an order lowers it. All this is at 0 K, for perfectly ordered crystals, without zero-point energy, spin–orbit coupling, a Hubbard U or long-range dispersion forces. VASP gives the energies, forces and stresses, and our own optimiser moves the atoms and the cell, with the stress corrected for the finite cutoff.", "caveats": ["Holding 4f in the core leaves false steps in formation energy. Beyond La's own error against measurement, our sesquioxides in plain r²SCAN are bound too weakly by 0.4 eV for each Pr, 0.2 for Nd and 0.1 for Sm, Gd or Lu, and too strongly by 0.1 for Tb to Er and 0.25 for Tm.", "The steps are smaller in halides and alloys. The energy above competing phases mostly cancels these steps. A frozen 4f shell overstates the lanthanides' contraction. In our r²SCAN tests against measured cells, insulators' volumes were typically 2% too large with Pr or Nd and 1 to 2% too small with Dy to Tm, against 0.5% too large with Y, La or Lu.", "Our PAW files hold the 4f electrons of Er in the core, as those of a trivalent ion, so its 4f moments and levels are left out unless a method treats that shell by name."]}, "notes": ["Er is calculated as trivalent, with its 4f electrons held in the core, so their moment and levels are left out.", "Holding 4f in the core leaves false steps in formation energy. Beyond La's own error against measurement, our sesquioxides in plain r²SCAN are bound too weakly by 0.4 eV for each Pr, 0.2 for Nd and 0.1 for Sm, Gd or Lu, and too strongly by 0.1 for Tb to Er and 0.25 for Tm. The steps are smaller in halides and alloys. The energy above competing phases mostly cancels these steps. A frozen 4f shell overstates the lanthanides' contraction. In our r²SCAN tests against measured cells, insulators' volumes were typically 2% too large with Pr or Nd and 1 to 2% too small with Dy to Tm, against 0.5% too large with Y, La or Lu."], "values": {"volume_Å3_per_atom": 22.13, "density_g_per_cm3": 13.66, "band_gap_eV": 0.0, "magnetic_order_without_4f_moments": "none"}, "structure": {"cell": {"a": 3.537}, "sites": [["Er", "1a", 0, 0, 0], ["Au", "1b", 0.5, 0.5, 0.5]], "relaxed_in": "r²SCAN", "starting_structure": "a measured one from the Crystallography Open Database", "before_relaxation": {"space_group": "Pm-3m", "cell": {"a": 3.535}, "sites": [["Er", "1a", 0, 0, 0], ["Au", "1b", 0.5, 0.5, 0.5]]}}, "measured": ["Measured at an unlisted temperature: a = 3.535 Å (McMasters et al., Journal of the Less Common Metals, 1971; COD 1510124). The relaxed volume is 0.2% larger."], "notes_on_the_results": {"notes": ["Relaxed ErAu: space group Pm-3m, 2 atoms in the primitive cell, 22.13 Å³ per atom, 13.66 g/cm³", "Neighbours: Er has 8 Au at 3.06 Å and 6 Er at 3.54 Å. Au has 8 Er at 3.06 Å and 6 Au at 3.54 Å.", "Formation energy: −0.960 eV per atom, from hcp Er (space group P6_3/mmc) and fcc Au (space group Fm-3m).", "Magnetism: no moments. No lower state came from starting with parallel or opposed spins. Er's 4f moment is left out, since its 4f electrons are held in the core.", "Band gap (r²SCAN): none, so it is a metal. The density of states at the Fermi level, averaged over about 0.1 eV, is 0.45 per eV per atom."]}, "run_times": {"this_calculation": ["VASP, r²SCAN single point, 6 runs (light settings): from 18 s (2 atoms, 5×5×5 k-mesh, spin-polarised) to 2.0 min (4 atoms, 432 k-points, spin-polarised) on 4 vCPUs, summing to 6.1 min.", "The learned potential PET-OMat, finite-difference Hessian to precondition DFT's relaxation, 2 runs (2 atoms): 10 to 11 s each on 4 vCPUs (Intel Xeon).", "VASP, r²SCAN relaxation, 2 runs (2 atoms, 2 steps): 40 s (11×11×11 k-mesh) and 91 s (2,916 k-points) on 4 vCPUs.", "VASP, r²SCAN single point with band energies (2 atoms, 11×11×11 k-mesh, bands at 118 k-points): 42 s on 4 vCPUs (Intel Xeon).", "Together these used 37 vCPU-minutes."]}}